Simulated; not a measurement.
{"material": "amorphous Si₃N₄", "defect": "Ce in place of Si", "method": "These results are calculated by density functional theory, in the hybrid HSE06 unless a key names another functional. The film is modelled by 6 periodic cells, with no surface, which were chosen from 32 for a low energy, a wide gap and few dangling bonds. First learned NEP potentials quenched them from the melt at about 20 K/ps and a chosen density, with springs against gas molecules, and the learned PET-MAD-S 1.6 annealed those. r²SCAN then aged each by keeping whichever of over 100 local disturbances lowered it, and r²SCAN+rVV10 relaxed it to zero stress. Plain r²SCAN then relaxed its atoms once more. Each site is a random Si atom of a cell. The film only relaxes about the defect, and isn't melted or annealed with it, so an impurity that was there during growth may be bonded otherwise. Our plane-wave PAW DFT code relaxed each charge at fixed volume and spin, first in r²SCAN (500 eV) from distorted starts and from the neighbouring charges' structures, and then in HSE06 (450 eV) from the best of those, at Γ. Spin–orbit coupling and zero-point motion are left out. Charged cells have Kumagai and Oba's correction, and vertical levels that of Gake et al., both in our own code, with the film's dielectric constants from perturbation theory in r²SCAN, at Γ in one to three of its cells.", "known_error": "In our tests, mostly on vacancies, H and main-group guests in oxides and nitrides, a site's thermodynamic level in HSE06 moved by 0.05 eV in VASP at the same structures (root mean square), by 0.2 in a cell four times as large, and by 0.2 with 60% more starts, which moved a mean of six sites by 0.1. Most hardly moved, and a few by 1 eV or more. Those starts moved HSE06's vertical levels by 0.4 eV, and formation energies in both HSE06 and r²SCAN by 0.2, apart from two sites in Si₃N₄. Where we compared them, HSE06's gaps of such cells lay from about 1.5 eV under measured ones (SiO₂ and AlN) to about 1 over (Nb₂O₅), so whether a level near an edge is in a real film's gap isn't settled.", "check_against_measurements": "We found no measured level of an identified defect in an amorphous nitride. In HSE06, eleven vertical levels in amorphous oxides were 0.9 eV from measured absorption, photoemission and detrapping energies (root mean square), which misses our bar of 0.6, though an absorption also has the attraction that these leave out. The error in a change was 1.2 eV, against 2.1 for predicting none. HSE06's thermodynamic levels in two silicate glasses failed against redox potentials in melts: under 80% of pairs were in order, and changes were worse than predicting none. A melt compensates each charge and these cells don't, and the errors follow the defect's charge, by about 1 eV for each unit.", "definitions": "A level is the Fermi level at which two relaxed charges are equal in energy, whatever barrier lies between them. A vertical level keeps the atoms of its first charge, and has no attraction between electron and hole. Each method's edges are its own highest filled and lowest empty levels of the same cell with nothing added. They can be tail states, and they and the film's own traps can lie on the miscoordinated atoms that a fast quench leaves. U is the level at which a charge gains an electron less that at which it loses one. It is given only at sites where every carrier is on or beside the defect, and the spin on the Ce changes in both steps with no bond between anions made or broken, so its mean needn't be the difference of the mean levels. A carrier counts as spread if under about half of it lies in a sphere of 15 atoms' volume. So small a cell can't hold a shallow, hydrogen-like state. A state with no unpaired electron is spin-restricted. Each method has its own state of each charge, which is the lowest that it found, except that one with a spread carrier has to be 0.7 eV lower to count, and one with a carrier trapped elsewhere 0.5 eV. Charges that weren't tried can be lower, as the film itself can trap further carriers. A bond is any contact within 0.45 Å of the covalent radii's sum that no third atom bridges at over 80°. Formation energies have the Fermi level at the method's own valence edge, and exchange atoms with fcc Ce and Si. They leave out what the glass itself gained, where undoing the defect shows a gain. If the Ce held all the change, its formal valence would be the charge plus 4. An atom's spin or share is that in its Voronoi cell.", "charges_tried": ["+1", "0", "−1"], "site": "4 of 6", "place_angstrom": [4.21, 2.55, 9.93], "bonds_of_the_Si_that_was_there_in_r2scan": "N at 1.70, N at 1.71, N at 1.71, N at 1.77 Å", "the_host_cells_atoms_by_number_of_bonds_in_r2scan": {"N": {"2": 3, "3": 56, "4": 5}, "Si": {"4": 46, "5": 2}}, "structure_before_relaxing_made_from_the_r2scan_host": {"lattice_angstrom": [[10.895, -0.11, -0.23], [-0.111, 10.593, 0.037], [-0.231, 0.037, 10.568]], "positions_angstrom": {"N1": [8.18, 4.23, 0.93], "N2": [6.52, 0.1, 9.46], "N3": [7.82, 9.2, 4.79], "N4": [3.16, 2.53, 0.58], "N5": [0.16, 4.86, 8.09], "N6": [5.73, 0.32, 6.84], "N7": [5.23, 3.56, 2.25], "N8": [5.9, 0.13, 4.06], "N9": [1.57, 10.33, 7.78], "N10": [7.11, 6.58, 0.59], "N11": [5.29, 4.15, 7.15], "N12": [2.09, 9.65, 10.44], "N13": [7.27, 9.54, 2.02], "N14": [4.32, 7.58, 6.56], "N15": [3.23, 3.65, 5.17], "N16": [2.48, 4.24, 2.72], "N17": [7.47, 2.34, 8.16], "N18": [1.25, 0.19, 2.22], "N19": [9.86, 2.35, 6.88], "N20": [9.54, 6.27, 9.98], "N21": [8.59, 1.46, 0.4], "N22": [4.88, 6.47, 9.06], "N23": [1.02, 7.09, 6.51], "N24": [9.58, 3.28, 4.01], "N25": [4.81, 5.26, 4.49], "N26": [6.9, 1.74, 2.34], "N27": [1.92, 1.7, 6.45], "N28": [6.91, 8.38, 7.76], "N29": [8.71, 10.39, 7.96], "N30": [4.51, 9.2, 8.72], "N31": [4.66, 8.19, 0.63], "N32": [4.71, 6.1, 1.79], "N33": [8.92, 7.16, 2.11], "N34": [7.29, 5.13, 8.63], "N35": [2.18, 9.92, 4.8], "N36": [9.76, 3.53, 9.56], "N37": [10.87, 2.75, 1.55], "N38": [7.17, 5.26, 3.31], "N39": [8.37, 8.78, 10.25], "N40": [5.85, 2.62, 10.38], "N41": [7.79, 4.11, 5.99], "N42": [1.22, 1.8, 4.05], "N43": [1.27, 2.48, 8.97], "N44": [5.33, 8.03, 3.6], "N45": [9.33, 7.93, 6.5], "N46": [3.6, 4.05, 9.38], "N47": [-0.28, 8.82, 8.97], "N48": [2.66, 8.55, 2.48], "N49": [1.31, 4.8, 0.21], "N50": [10.42, 10.21, 5.78], "N51": [2.99, 6.85, 4.39], "N52": [9.47, 0.51, 3.03], "N53": [5.72, 2.46, 4.88], "N54": [2.82, 5.52, 7.28], "N55": [0.02, 5.5, 2.73], "N56": [2.38, 7.81, 8.79], "N57": [3.78, 1.49, 3.0], "N58": [8.13, 1.24, 5.53], "N59": [3.88, 1.31, 8.79], "N60": [9.49, 5.95, 4.81], "N61": [0.95, 4.51, 5.32], "N62": [0.29, 7.95, 4.06], "N63": [0.25, 8.2, 1.18], "N64": [6.75, 6.78, 5.57], "Si65": [7.53, 9.54, 8.91], "Si66": [2.08, 3.61, 10.06], "Si67": [6.29, 0.96, 5.51], "Si68": [5.5, 5.11, 2.94], "Si69": [5.27, 7.87, 7.98], "Si70": [10.62, 7.15, 2.35], "Si71": [8.03, 5.71, 1.96], "Si72": [4.94, 7.01, 5.02], "Si73": [5.34, 6.65, 0.23], "Si74": [1.35, 0.1, 6.06], "Si75": [7.65, 8.09, 6.18], "Si76": [7.79, 5.53, 4.99], "Si77": [4.2, 5.05, 8.19], "Si78": [5.13, 0.16, 8.33], "Si79": [10.46, 7.28, 5.35], "Si80": [6.63, 3.06, 1.33], "Si81": [-0.21, 3.17, 8.38], "Si82": [4.85, 3.74, 5.55], "Si83": [8.1, 0.59, 1.91], "Si84": [1.75, 2.88, 5.28], "Si85": [2.38, 0.58, 3.5], "Si86": [2.02, 8.28, 4.08], "Si87": [7.11, 1.65, 9.69], "Si88": [3.44, 8.7, 9.91], "Si89": [10.62, 5.05, 9.49], "Si90": [6.99, 3.97, 7.55], "Si91": [8.9, 2.9, 5.45], "Si92": [9.89, 9.35, 7.28], "Si93": [9.53, 2.9, 0.5], "Si94": [7.93, 5.56, 10.0], "Si95": [7.91, 8.21, 1.15], "Si96": [9.12, -0.08, 4.68], "Si97": [0.98, 4.37, 1.87], "Si98": [1.35, 9.15, 8.96], "Si99": [4.19, 7.75, 2.26], "Si100": [2.68, 7.22, 7.19], "Si101": [3.54, 2.98, 2.14], "Si102": [11.0, 1.32, 2.58], "Si103": [2.93, 5.1, 4.26], "Si104": [5.48, 1.63, 3.37], "Si105": [6.51, 9.3, 3.63], "Si106": [1.56, 9.36, 1.39], "Si107": [1.18, 5.39, 6.84], "Si108": [2.27, 1.35, 8.1], "Si109": [10.42, 4.69, 4.07], "Si110": [8.53, 1.32, 7.27], "Si111": [9.9, 7.98, 10.1], "Ce112": [4.21, 2.55, 9.93]}}, "gap_in_hse06_ev": 4.14, "gap_in_r2scan_ev": 3.26, "levels": [{"charges": "+1/0", "above_valence_edge_in_hse06_ev": 0.54, "below_conduction_edge_in_hse06_ev": 3.59, "above_valence_edge_in_r2scan_ev": 0.1, "notes_on_hse06": ["Here a carrier lies mainly on the film's atoms beyond the defect's first neighbours at charge +1, in a trap that the film has anyway or that the defect made."]}, {"charges": "0/−1", "above_valence_edge_in_hse06_ev": 0.82, "below_conduction_edge_in_hse06_ev": 3.32, "above_valence_edge_in_r2scan_ev": 0.72}], "vertical_levels": [{"from_charge": "0", "to_charge": "−1", "above_valence_edge_in_hse06_ev": 2.44, "below_conduction_edge_in_hse06_ev": 1.7}, {"from_charge": "−1", "to_charge": "0", "above_valence_edge_in_hse06_ev": -0.03, "below_conduction_edge_in_hse06_ev": 4.16, "notes_on_hse06": ["Here it lies within the valence band."]}], "states_in_hse06": [{"charge": "+1", "unpaired_electrons": 1, "carriers": "some trapped elsewhere in the film", "lowest_of_the_charges_tried_at_fermi_levels": "below 0.54 eV", "formation_energy_in_r2scan_ev": 0.95, "correction_included_in_hse06_ev": 0.49, "bonds_of_the_added_Ce": "N at 2.12, N at 2.17, N at 2.36, N at 2.72, N at 2.76, N at 2.77 Å", "atoms_with_most_spin": [{"atom": "N46", "spin": 0.79, "from_the_added_atom_angstrom": 3.7, "bonds": "Si at 1.69, Si at 1.69 Å"}], "other_minima": [{"uncorrected_energy_over_this_in_hse06_ev": 0.11, "unpaired_electrons": 1}, {"uncorrected_energy_over_this_in_hse06_ev": 0.28, "unpaired_electrons": 1}], "unpaired_electrons_tried_in_either_method": [1], "starts": {"HSE06": 4, "r²SCAN": 16}, "largest_force_ev_per_angstrom": 0.033, "relaxed_positions_of_atoms_that_moved_over_0.15_angstrom": {"N4": [3.0, 2.49, 0.7], "N46": [3.55, 4.32, 9.62], "N59": [3.79, 1.15, 8.76], "Si88": [3.44, 8.54, 9.86], "Ce112": [4.18, 0.94, 10.84]}}, {"charge": "0", "unpaired_electrons": 0, "lowest_of_the_charges_tried_at_fermi_levels": "above 0.54 eV and below 0.82 eV", "formation_energy_in_r2scan_ev": 1.05, "bonds_of_the_added_Ce": "N at 2.10, N at 2.16, N at 2.18, N at 2.46, N at 3.00, N at 3.03, N at 3.07 Å", "other_minima": [{"uncorrected_energy_over_this_in_hse06_ev": 0.06, "unpaired_electrons": 0}], "unpaired_electrons_tried_in_either_method": [0], "starts": {"HSE06": 2, "r²SCAN": 8}, "largest_force_ev_per_angstrom": 0.042, "relaxed_positions_of_atoms_that_moved_over_0.15_angstrom": {"N4": [2.66, 2.61, 0.87], "N6": [5.85, 0.16, 6.75], "N16": [2.43, 4.38, 2.82], "N40": [6.04, 2.74, 10.35], "N46": [3.62, 3.88, 9.56], "N59": [3.81, 1.11, 8.54], "Si77": [4.17, 4.89, 8.34], "Si78": [5.14, 0.06, 8.18], "Si101": [3.41, 3.07, 2.29], "Ce112": [4.14, 1.69, 10.53]}}, {"charge": "−1", "unpaired_electrons": 1, "carriers": "on or beside the defect", "lowest_of_the_charges_tried_at_fermi_levels": "above 0.82 eV", "formation_energy_in_r2scan_ev": 1.77, "correction_included_in_hse06_ev": -0.14, "bonds_of_the_added_Ce": "N at 2.30, N at 2.32, N at 2.49, N at 2.73, N at 2.76, N at 2.80 Å", "atoms_with_most_spin": [{"atom": "Ce112", "spin": 1.0}], "unpaired_electrons_tried_in_either_method": [1], "starts": {"HSE06": 2, "r²SCAN": 8}, "largest_force_ev_per_angstrom": 0.009, "relaxed_positions_of_atoms_that_moved_over_0.15_angstrom": {"N4": [2.98, 2.58, 0.71], "N7": [5.23, 3.46, 2.38], "N9": [1.4, 10.42, 7.81], "N22": [4.97, 6.56, 8.9], "N31": [4.4, 7.81, 0.55], "N32": [4.66, 5.94, 1.9], "N43": [1.51, 2.76, 8.86], "N46": [3.72, 4.79, 9.87], "N56": [2.33, 7.85, 8.65], "N59": [3.84, 1.21, 8.69], "Si66": [2.32, 3.77, 10.15], "Si73": [4.89, 6.16, 0.09], "Si88": [3.42, 8.51, 9.79], "Si99": [4.15, 7.59, 2.26], "Ce112": [4.2, 0.84, 10.93]}}]}